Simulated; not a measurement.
{"material": "amorphous SiO₂/largely crystalline HfO₂ with an oxide layer of 50% Ba and 50% Sr", "family": "dipole layers between amorphous silica and largely crystalline hafnia", "design": {"dopant": "Ba", "codopant": "Sr", "share": 50}, "added_cations_1e14_per_cm2": {"Ba": 3.63, "Sr": 3.63}, "method": "Learned potentials made this structure. NEP89 quenched the two films, and PET-MAD relaxed them, and then, with every mass set to 25 u, melted the middle of the stack at 5000 K, held it at 3200 K for 4.5 ps, cooled it to 1400 K in 9 ps and then to 100 K, and relaxed it. r²SCAN at 500 eV (PAW, Γ point, dipole correction) then relaxed it for up to 12 steps, towards 0.12 eV/Å. Atoms tagged 0 stayed where the potentials put them, and those tagged 2 moved as one body. The undoped stacks' and crystalline oxides' values were calculated beforehand in the DFT code, with the same PAW files. A threshold shift is the vacuum step of a blank, which is the same stack with a layer of HfO₂, less this stack's.", "check_against_measurements": "This method missed its check: for six elements, differences between mean shifts were 0.32 V off, where 0.25 was allowed and predicting no change gives 0.44. That supports a large change's direction, and not its size. The other quantities are unchecked. No measured shift was compared for Ba. Measured with Sr alone, in other stacks: the most negative of five caps of unknown dose (Kirsch et al., Applied Physics Letters, 2008), whose shifts were 0.25 to 0.6 V in size (Sivasubramani et al., VLSI Symposium 2007).", "limits": "There is no silicon channel, gate metal or fixed charge, and the layer was put at the interface by hand. The potentials have no explicit long-range electrostatics. PET-MAD's energies favour large dipoles more than r²SCAN's do, so it probably exaggerates differences between layers. The slab's free faces can set its gap. The melt's height is fixed by an assumed volume for each oxide, which the added thickness mostly repeats.", "note": "This is one small glass. Its step scatters from glass to glass by 0.6 to 1.2 V, depending on the layer, so only the mean of many is a prediction. A state's shares are as the DFT code divides it among the atoms, and another division would give other shares.", "zero_of_the_shifts": "The blank only adds HfO₂ to HfO₂, which should shift nothing, yet its vacuum step lies 0.26 ± 0.05 V from that of the stack with no layer, for an unknown cause. So the zero of these shifts is unsure by about that much, and those from the blank were mostly more negative than the measured ones.", "threshold_shift_of_all_cells_V": {"mean": -1.174, "standard_error": 0.09, "cells": 127, "mean_from_the_stack_with_no_layer": -0.912}, "r2SCAN": {"vacuum_step_hafnia_less_silica_eV": -0.727, "slab_gap_eV": 3.805, "highest_filled_state_shares": {"O": 0.89, "Si": 0.0, "Hf": 0.0, "Ba": 0.07, "Sr": 0.04}, "lowest_empty_state_shares": {"O": 0.41, "Si": 0.01, "Hf": 0.56, "Ba": 0.01, "Sr": 0.01}, "threshold_shift_V": -0.444, "largest_force_left_eV_per_angstrom": 0.084, "dopants": {"Ba": {"effective_coordination_number": 5.12, "oxygen_bond_angstrom": 2.686, "share_of_its_oxygens_on_Si": 0.35, "share_of_its_oxygens_on_Hf": 0.59}, "Sr": {"effective_coordination_number": 4.12, "oxygen_bond_angstrom": 2.455, "share_of_its_oxygens_on_Si": 0.42, "share_of_its_oxygens_on_Hf": 0.5}}, "Si_O_Si_bridges": 45, "oxygens_on_one_Si": 6, "O_O_bonds": 0}, "structure_from_the_learned_potentials": {"cell_angstrom": [10.5, 10.5, 29.0], "elements": "O O O O O Si Si O O O O O O O Si O O Si O O O Si Si Si Si O O Si O O O Si O Si O O O O O O O Si O O O Si O Si O O Si Si O O Si O Si O O Si Si O O O Si O Si O O Si O Si Hf Hf Hf Hf Hf O O O O Hf O O Hf O Hf Hf Hf O O O O Hf O Hf O O O O O O O O O O O O O O O Hf Hf O Hf O Hf O O O Hf O Hf O O O O Hf O Hf O Hf Hf Hf O O O O O O O O O Hf Ba Sr O Sr Sr Ba O O O O Ba O Sr Ba O O", "tags": "1110111100111110000111101000101100000110110110000100000100101100011000012121212121222121221112221112222122112112122122121111221111112122122122111111111111111111", "positions_angstrom": [[5.044, 4.53, 13.948], [3.015, 6.184, 13.354], [2.15, 4.957, 9.954], [6.349, 4.383, 5.626], [6.911, 8.974, 9.153], [4.132, 5.148, 12.781], [1.93, 3.838, 11.095], [5.096, 5.866, 11.602], [3.03, 7.819, 5.978], [0.044, 4.913, 8.356], [0.129, 0.272, 9.883], [10.043, 3.416, 14.172], [7.488, 10.019, 11.626], [7.479, 5.008, 10.948], [6.087, 10.371, 12.571], [4.617, 9.996, 6.147], [5.6, 1.878, 5.632], [1.66, 4.864, 8.413], [2.139, 3.711, 7.38], [3.2, 3.92, 12.084], [7.298, 7.493, 11.336], [7.841, 3.471, 10.657], [2.493, 9.053, 9.285], [7.954, 4.515, 5.89], [6.428, 6.22, 10.757], [3.749, 8.804, 8.327], [10.024, 2.492, 7.312], [2.183, 3.877, 5.76], [6.633, 2.782, 9.859], [4.959, 3.397, 7.706], [2.832, 0.138, 9.515], [10.018, 3.052, 12.626], [3.728, 3.622, 5.33], [8.817, 10.15, 6.026], [9.662, 0.844, 5.295], [1.021, 2.878, 5.164], [1.15, 9.013, 8.325], [6.283, 1.228, 13.367], [6.275, 6.473, 9.163], [2.187, 6.271, 7.818], [8.448, 3.097, 12.13], [3.671, 0.743, 10.751], [5.723, 0.973, 8.105], [9.306, 8.664, 9.933], [5.885, 9.131, 13.602], [6.803, 7.678, 8.177], [1.872, 5.429, 5.351], [10.202, 9.527, 8.809], [5.679, 7.827, 7.008], [1.456, 2.552, 10.24], [5.149, 3.364, 6.078], [10.038, 2.383, 5.684], [9.385, 9.998, 7.528], [8.171, 4.303, 7.506], [5.798, 0.552, 6.523], [4.237, 2.121, 10.05], [9.48, 3.697, 8.254], [8.848, 3.365, 5.144], [0.559, 4.217, 11.97], [4.233, 8.568, 6.813], [7.765, 8.859, 10.535], [9.141, 3.213, 9.731], [7.244, 10.468, 6.143], [8.555, 5.945, 5.374], [9.135, 7.288, 6.093], [2.386, 0.819, 11.789], [5.372, 2.342, 8.914], [8.223, 7.359, 7.452], [0.26, 7.228, 6.271], [1.817, 6.752, 6.306], [8.934, 8.699, 5.292], [0.992, 1.139, 10.94], [0.985, 1.374, 23.42], [5.108, 4.868, 19.649], [3.579, 3.125, 22.335], [10.293, 8.167, 19.677], [8.828, 6.624, 22.312], [1.71, 3.17, 16.595], [2.463, 4.873, 22.039], [3.838, 6.643, 20.218], [7.708, 4.875, 22.027], [2.545, 2.974, 18.346], [4.95, 3.129, 23.808], [7.392, 10.119, 23.845], [6.244, 1.373, 23.431], [6.672, 8.596, 18.006], [3.58, 6.626, 22.332], [7.619, 3.215, 18.145], [8.826, 10.124, 22.311], [2.137, 3.122, 23.856], [9.2, 8.025, 18.049], [3.502, 4.854, 18.316], [4.048, 8.312, 18.154], [6.245, 4.874, 23.428], [10.194, 3.124, 23.787], [0.989, 4.872, 23.422], [7.69, 3.036, 16.173], [3.974, 1.469, 18.051], [8.697, 10.162, 16.296], [4.99, 1.381, 21.849], [4.99, 8.375, 21.848], [7.393, 6.624, 23.842], [2.135, 6.625, 23.848], [6.314, 4.84, 17.91], [7.709, 8.374, 22.024], [10.237, 1.378, 21.83], [9.145, 1.64, 18.188], [8.99, 3.154, 20.206], [10.237, 8.378, 21.832], [6.499, 10.179, 19.979], [3.898, 10.146, 20.104], [6.246, 8.372, 23.426], [7.527, 6.646, 17.895], [7.393, 3.126, 23.844], [0.989, 8.375, 23.419], [2.214, 6.692, 16.548], [3.578, 10.128, 22.331], [4.949, 10.128, 23.803], [6.606, 1.274, 17.989], [2.134, 10.125, 23.852], [2.89, 10.133, 18.147], [9.029, 6.618, 20.255], [5.296, 1.359, 19.7], [6.312, 6.636, 19.645], [10.196, 6.626, 23.786], [4.949, 6.626, 23.808], [0.956, 6.349, 19.457], [5.388, 8.463, 19.716], [6.304, 3.143, 19.787], [2.658, 6.783, 18.468], [3.807, 3.062, 20.195], [10.079, 4.893, 19.733], [8.826, 3.125, 22.312], [10.352, 1.57, 19.73], [2.461, 1.377, 22.037], [10.237, 4.873, 21.834], [1.44, 1.02, 18.65], [2.464, 8.378, 22.038], [4.987, 4.879, 21.849], [0.952, 3.379, 19.535], [10.193, 10.13, 23.785], [7.708, 1.374, 22.033], [8.934, 4.932, 18.081], [7.936, 10.196, 18.149], [5.323, 2.028, 15.453], [8.072, 8.572, 14.459], [0.021, 1.568, 12.206], [9.976, 1.857, 15.985], [0.984, 6.98, 12.002], [7.621, 4.799, 14.39], [2.266, 8.256, 10.613], [2.782, 9.888, 16.232], [10.204, 7.231, 14.058], [7.221, 6.826, 15.96], [0.503, 8.557, 16.038], [1.478, 8.699, 18.688], [1.457, 4.996, 15.004], [4.409, 7.854, 15.327], [4.873, 10.44, 11.448], [9.4, 10.107, 19.916]]}, "structure_after_r2SCAN": {"cell_angstrom": [10.5, 10.5, 29.0], "elements": "O O O O O Si Si O O O O O O O Si O O Si O O O Si Si Si Si O O Si O O O Si O Si O O O O O O O Si O O O Si O Si O O Si Si O O Si O Si O O Si Si O O O Si O Si O O Si O Si Hf Hf Hf Hf Hf O O O O Hf O O Hf O Hf Hf Hf O O O O Hf O Hf O O O O O O O O O O O O O O O Hf Hf O Hf O Hf O O O Hf O Hf O O O O Hf O Hf O Hf Hf Hf O O O O O O O O O Hf Ba Sr O Sr Sr Ba O O O O Ba O Sr Ba O O", "tags": "1110111100111110000111101000101100000110110110000100000100101100011000012121212121222121221112221112222122112112122122121111221111112122122122111111111111111111", "positions_angstrom": [[4.951, 4.589, 13.88], [2.929, 6.187, 13.098], [2.162, 4.956, 9.94], [6.349, 4.383, 5.626], [6.911, 8.978, 9.13], [4.08, 5.14, 12.665], [1.926, 3.806, 11.047], [5.089, 5.829, 11.505], [3.03, 7.819, 5.978], [0.044, 4.913, 8.356], [0.102, 0.263, 9.882], [10.003, 3.451, 14.068], [7.505, 10.033, 11.558], [7.5, 4.992, 10.929], [6.04, 10.469, 12.371], [4.617, 9.996, 6.147], [5.6, 1.878, 5.632], [1.66, 4.864, 8.413], [2.139, 3.711, 7.38], [3.197, 3.848, 12.024], [7.279, 7.49, 11.304], [7.827, 3.442, 10.632], [2.491, 9.093, 9.268], [7.954, 4.515, 5.89], [6.439, 6.195, 10.717], [3.749, 8.804, 8.327], [10.024, 2.492, 7.312], [2.183, 3.877, 5.76], [6.624, 2.782, 9.825], [4.959, 3.397, 7.706], [2.78, 0.198, 9.41], [10.006, 3.043, 12.546], [3.728, 3.622, 5.33], [8.817, 10.15, 6.026], [9.662, 0.844, 5.295], [1.021, 2.878, 5.164], [1.15, 9.013, 8.325], [6.12, 1.436, 12.944], [6.297, 6.452, 9.128], [2.187, 6.271, 7.818], [8.437, 3.022, 12.072], [3.669, 0.741, 10.645], [5.723, 0.973, 8.105], [9.311, 8.635, 9.913], [5.818, 9.336, 13.499], [6.803, 7.678, 8.177], [1.872, 5.429, 5.351], [10.202, 9.527, 8.809], [5.679, 7.827, 7.008], [1.449, 2.535, 10.174], [5.149, 3.364, 6.078], [10.038, 2.383, 5.684], [9.385, 9.998, 7.528], [8.171, 4.303, 7.506], [5.798, 0.552, 6.523], [4.21, 2.149, 10.006], [9.48, 3.697, 8.254], [8.848, 3.365, 5.144], [0.543, 4.192, 11.881], [4.233, 8.568, 6.813], [7.77, 8.851, 10.502], [9.135, 3.196, 9.715], [7.244, 10.468, 6.143], [8.555, 5.945, 5.374], [9.135, 7.288, 6.093], [2.421, 0.808, 11.725], [5.366, 2.345, 8.899], [8.223, 7.359, 7.452], [0.26, 7.228, 6.271], [1.817, 6.752, 6.306], [8.934, 8.699, 5.292], [1.014, 1.128, 10.897], [0.904, 1.327, 23.004], [5.028, 4.816, 19.239], [3.499, 3.078, 21.919], [10.214, 8.114, 19.263], [8.747, 6.578, 21.896], [1.749, 3.064, 16.175], [2.383, 4.826, 21.623], [3.755, 6.602, 19.813], [7.628, 4.828, 21.611], [2.488, 2.915, 17.959], [4.87, 3.082, 23.392], [7.312, 10.072, 23.429], [6.164, 1.326, 23.015], [6.613, 8.55, 17.655], [3.5, 6.579, 21.916], [7.542, 3.151, 17.76], [8.745, 10.077, 21.895], [2.056, 3.075, 23.44], [9.152, 7.966, 17.627], [3.42, 4.812, 17.916], [3.974, 8.273, 17.75], [6.164, 4.827, 23.012], [10.114, 3.077, 23.371], [0.909, 4.825, 23.006], [7.608, 2.912, 15.813], [3.904, 1.407, 17.66], [8.641, 10.113, 15.934], [4.909, 1.334, 21.434], [4.91, 8.328, 21.432], [7.313, 6.578, 23.427], [2.055, 6.578, 23.432], [6.25, 4.787, 17.527], [7.629, 8.327, 21.608], [10.156, 1.331, 21.414], [9.062, 1.579, 17.804], [8.905, 3.114, 19.79], [10.157, 8.331, 21.416], [6.423, 10.137, 19.61], [3.816, 10.095, 19.7], [6.166, 8.325, 23.011], [7.466, 6.6, 17.563], [7.312, 3.079, 23.429], [0.908, 8.328, 23.003], [2.134, 6.678, 16.183], [3.498, 10.081, 21.915], [4.868, 10.081, 23.387], [6.522, 1.212, 17.61], [2.054, 10.078, 23.436], [2.81, 10.088, 17.758], [8.922, 6.569, 19.82], [5.222, 1.306, 19.307], [6.22, 6.584, 19.264], [10.115, 6.579, 23.37], [4.868, 6.579, 23.392], [0.862, 6.301, 19.046], [5.309, 8.422, 19.322], [6.218, 3.089, 19.398], [2.576, 6.747, 18.094], [3.72, 3.011, 19.787], [9.992, 4.848, 19.319], [8.746, 3.078, 21.896], [10.278, 1.53, 19.328], [2.381, 1.33, 21.621], [10.157, 4.826, 21.418], [1.356, 0.971, 18.248], [2.384, 8.331, 21.622], [4.907, 4.832, 21.433], [0.849, 3.338, 19.072], [10.112, 10.083, 23.369], [7.628, 1.327, 21.617], [8.873, 4.88, 17.65], [7.864, 10.156, 17.778], [5.144, 1.986, 15.144], [7.988, 8.504, 14.159], [0.067, 1.564, 12.179], [9.985, 1.724, 15.665], [0.884, 6.946, 11.774], [7.572, 4.764, 14.2], [2.276, 8.358, 10.625], [2.688, 9.863, 15.848], [10.078, 7.165, 13.735], [7.107, 6.807, 15.643], [0.447, 8.523, 15.647], [1.405, 8.656, 18.299], [1.415, 4.948, 14.726], [4.35, 7.807, 15.038], [4.888, 10.355, 11.179], [9.319, 10.055, 19.504]]}, "run_times": ["melt and quench of 2 cells with the learned potential PET-MAD, 64 runs (160 atoms): 2,020 to 5,320 s each on 4 vCPUs (AMD EPYC, Intel Xeon).", "r²SCAN relaxation, 127 runs (160 atoms): 115 to 1,219 s each on 16 vCPUs (AMD EPYC, Intel Xeon).", "HSE06 single point, 4 runs (160 atoms): 393 to 486 s each on 16 vCPUs (AMD EPYC)."]}